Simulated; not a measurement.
{"formula": "WCo7", "space_group": "P-6m2", "property": "pair of antisites", "of": {"defect": "Co and W on each other's sites", "charge": 0}, "method": {"name": "r²SCAN supercell, relaxed in a fixed cell", "program": "dft", "known_error": "It wasn't checked against measurement; in seven tests a larger cell changed it by up to 0.34 eV, and may change it by more where the two atoms aren't neighbours or leave their sites."}, "notes": ["Those differ slightly, which adds to the error of any difference between the runs, and can by itself fail a check.", "Two nearby atoms of unlike elements, from among Co and W, were exchanged in a ferromagnetic supercell of 64 atoms that repeats every 9.5 Å, and all atoms were relaxed in the fixed cell.", "An element's sites are numbered in the order in which the structure lists them.", "The values leave out spin–orbit coupling.", "The remaining notes are on the crystal's structure and ground state.", "r²SCAN puts the magnetic metals Cr, Fe and Co too low in energy beside many of their compounds, so one that has been made can seem unstable, most of all where that element is among its competing phases.", "r²SCAN can give a metal moments that are too large, or that the real one lacks, and can choose the wrong order."], "structure": {"cell": {"a": 5.03, "c": 4.048}, "sites": [["W", "1a", 0, 0, 0], ["Co", "1d", "1/3", "2/3", 0.5], ["Co", "3j", 0.4991, 0.5009, 0], ["Co", "3k", 0.8277, 0.1723, 0.5]], "relaxed_in": "r²SCAN", "starting_structure": "an ordered model of a disordered alloy, made by putting other elements into a structure from the Materials Project or the Crystallography Open Database and relaxing it with the learned potential PET-OMat"}, "values": {"energy_to_exchange_two_nearby_atoms_eV": -1.21}, "ground_state": {"method": "r²SCAN", "program": "dft", "energy_above_hull_meV_per_atom": 161, "magnetic_order": "ferromagnetic"}, "notes_on_the_results": {"notes": ["The cheapest pair is Co1–W (3.54 Å), whose exchange takes −1.21 eV. Since that is below zero, the crystal is lower with some atoms exchanged than in this order.", "The mean distance to the atoms that were nearest to each site goes from 2.50 to 2.54 Å with W on Co1's site (12 Co) and from 2.52 to 2.47 Å with Co on W's site (12 Co).", "The exchanged atoms' moments: W −0.3 μB, against −0.5 on its own site; Co +1.9 μB, against +2.0 on its own site. Each is counted in a sphere whose size follows the atom's shortest bond, so part of a change can come from that. It changes the crystal's net moment by +1.26 μB.", "A learned potential (PET-OMat) gave DFT its first guess, and found no other low minimum by pushing the atoms around this pair, leaving aside any in which it goes back. Further pairs were relaxed only with that potential, which puts Co3–W (2.52 Å) and Co2–W (2.51 Å) higher, though it can misrank them."]}, "run_times": {"this_property": ["The learned potential PET-OMat, relaxations of a supercell with an antisite pair (64 atoms, 3 defect positions): 26 s on 16 vCPUs (AMD EPYC).", "r²SCAN relaxation in a fixed cell (64 atoms, 3×3×3 k-mesh, spin-polarised, 6 steps): 10 s on one H100 GPU.", "r²SCAN relaxation in a fixed cell (64 atoms, 3×3×3 k-mesh, spin-polarised, 6 steps): 4.0 min on 16 vCPUs (AMD EPYC).", "r²SCAN single point (64 atoms, 3×3×3 k-mesh, spin-polarised): 9.7 min on 16 vCPUs (AMD EPYC).", "r²SCAN single point (64 atoms, 3×3×3 k-mesh, spin-polarised): 40 s on one H100 GPU.", "r²SCAN single point (64 atoms, 3×3×3 k-mesh, spin-polarised): 4.0 min on 16 vCPUs (Intel Xeon).", "r²SCAN single point, 2 runs (8 atoms, spin-polarised): 16 s (216 k-points) and 71 s (1,728 k-points) on 4 vCPUs (AMD EPYC 9R45).", "r²SCAN single point (64 atoms, 6×6×6 k-mesh, spin-polarised): 17 min on 32 vCPUs (Intel Xeon).", "Together these used 14 vCPU-hours and 50 s of an H100.", "Its runs, timed or not, include those on the perfect crystal."]}}